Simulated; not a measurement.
{"formula": "SbO2", "space_group": "Pnna", "property": "elastic stiffness", "method": {"name": "r²SCAN, from the stresses under small strains with the atoms relaxed, at 0 K", "program": "dft", "known_error": "In our tests of r²SCAN on semiconductors and insulators without moments, the bulk modulus was typically 6% from the measured one (167 crystals), and the shear modulus 4%, mostly too high (57)."}, "notes": ["The values leave out spin–orbit coupling.", "The remaining notes are on the crystal's structure and ground state.", "The gap in r²SCAN is typically 20 to 30% too narrow, by our tests."], "caution": "Some of these results are doubtful; see the notes after them.", "values": {"bulk_modulus_GPa": null, "shear_modulus_GPa": null, "young_modulus_GPa": null, "poisson_ratio": null, "elastically_stable": null, "elastic_constants_GPa": null, "density_g_per_cm3": 6.46}, "measured": ["Measured on Sb2O4 (orthorhombic, Pna21): density 6.64 g/cm³ (298 K).", "Measured on Sb2O4 (cervantite, Pna21): density 6.64 g/cm³ (synthetic)."], "structure": {"cell": {"a": 5.505, "b": 11.863, "c": 4.84}, "sites": [["Sb", "4c", 0.25, 0, 0.2117], ["Sb", "4d", 0.6162, 0.25, 0.25], ["O", "8e", 0.0803, 0.0952, 0.9197], ["O", "8e", 0.139, 0.6906, 0.0029]], "relaxed_in": "r²SCAN", "starting_structure": "a calculated one from the Materials Project"}, "ground_state": {"method": "r²SCAN", "program": "dft", "energy_above_hull_meV_per_atom": 5, "magnetic_order": "none"}, "notes_on_the_results": {"notes": ["A strain of about 1% moves atoms by up to 0.25 Å, too far for the stresses to be taken as linear in it, so there are no reliable elastic constants. The crystal is very soft along that motion, or unstable. Atoms of the site O2, counting that element's sites in the structure's order, move furthest, one of them roughly along [101], under the strain ε₃ = −1%, ε₆ = +1.5% (x along a and y in the plane of a and b).", "A linear fit to the stresses all the same gives, in GPa, C₁₁ = 264, C₁₂ = 48.9, C₁₃ = 81.9, C₂₂ = 241, C₂₃ = 66.5, C₃₃ = 176, C₄₄ = 50.4, C₅₅ = 88.1, C₆₆ = −27.8 (atoms relaxed under strains of about 1%, x along a and y in the plane of a and b). By those the crystal would be mechanically unstable, but such a fit can't show that it is. These numbers may be far off, and don't count as results.", "The remaining notes are on the crystal's structure and ground state.", "The crystal lies 5 meV per atom above another structure of this formula, a measured one (COD 9005378) in space group C2/c."]}, "run_times": {"this_property": ["r²SCAN relaxation in a fixed cell for the elastic constants, 6 runs (24 atoms, 60 k-points): from 18 s (7 steps) to 24 s (6 steps) on 16 vCPUs (AMD EPYC), summing to 2.1 min."]}}